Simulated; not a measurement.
{"material": "amorphous SiO₂/largely crystalline HfO₂ with an oxide layer of 75% Ca and 25% V", "family": "dipole layers between amorphous silica and largely crystalline hafnia", "design": {"dopant": "Ca", "codopant": "V", "share": 25}, "added_cations_1e14_per_cm2": {"Ca": 5.44, "V": 1.81}, "method": "Learned potentials made this structure. NEP89 quenched the two films, and PET-MAD relaxed them, and then, with every mass set to 25 u, melted the middle of the stack at 5000 K, held it at 3200 K for 4.5 ps, cooled it to 1400 K in 9 ps and then to 100 K, and relaxed it. r²SCAN at 500 eV (PAW, Γ point, dipole correction) then relaxed it for up to 12 steps, towards 0.12 eV/Å. Atoms tagged 0 stayed where the potentials put them, and those tagged 2 moved as one body. The undoped stacks' and crystalline oxides' values were calculated beforehand in the DFT code, with the same PAW files. A threshold shift is the vacuum step of a blank, which is the same stack with a layer of HfO₂, less this stack's.", "check_against_measurements": "This method missed its check: for six elements, differences between mean shifts were 0.32 V off, where 0.25 was allowed and predicting no change gives 0.44. That supports a large change's direction, and not its size. The other quantities are unchecked. No measured shift was compared for Ca. No measured shift was compared for V.", "limits": "There is no silicon channel, gate metal or fixed charge, and the layer was put at the interface by hand. The potentials have no explicit long-range electrostatics. PET-MAD's energies favour large dipoles more than r²SCAN's do, so it probably exaggerates differences between layers. The slab's free faces can set its gap. The melt's height is fixed by an assumed volume for each oxide, which the added thickness mostly repeats.", "note": "This is one small glass. Its step scatters from glass to glass by 0.6 to 1.2 V, depending on the layer, so only the mean of many is a prediction. A state's shares are as the DFT code divides it among the atoms, and another division would give other shares.", "zero_of_the_shifts": "The blank only adds HfO₂ to HfO₂, which should shift nothing, yet its vacuum step lies 0.26 ± 0.05 V from that of the stack with no layer, for an unknown cause. So the zero of these shifts is unsure by about that much, and those from the blank were mostly more negative than the measured ones.", "threshold_shift_of_all_cells_V": {"mean": -0.585, "standard_error": 0.078, "cells": 127, "mean_from_the_stack_with_no_layer": -0.326}, "r2SCAN": {"vacuum_step_hafnia_less_silica_eV": -1.52, "slab_gap_eV": 2.737, "highest_filled_state_shares": {"O": 0.95, "Si": 0.04, "Hf": 0.0, "V": 0.0, "Ca": 0.01}, "lowest_empty_state_shares": {"O": 0.28, "Si": 0.0, "Hf": 0.03, "V": 0.67, "Ca": 0.01}, "threshold_shift_V": 0.027, "largest_force_left_eV_per_angstrom": 0.281, "dopants": {"Ca": {"effective_coordination_number": 4.89, "oxygen_bond_angstrom": 2.324, "share_of_its_oxygens_on_Si": 0.55, "share_of_its_oxygens_on_Hf": 0.25}, "V": {"effective_coordination_number": 3.83, "oxygen_bond_angstrom": 1.716, "share_of_its_oxygens_on_Si": 0.0, "share_of_its_oxygens_on_Hf": 0.5}}, "Si_O_Si_bridges": 44, "oxygens_on_one_Si": 8, "O_O_bonds": 0}, "HSE06_on_that_structure": {"vacuum_step_hafnia_less_silica_eV": -1.618, "slab_gap_eV": 4.055}, "structure_from_the_learned_potentials": {"cell_angstrom": [10.5, 10.5, 29.0], "elements": "O Si Si O O Si Si O O Si O O Si O O O O O Si O O O O O O O O O Si O O Si O O O Si Si O O O Si O O O Si O O Si O O Si Si Si O Si O O O O Si O O Si Si Si O Si Si O O O O Hf Hf O Hf Hf O O O Hf Hf O O O O O O O O O O Hf O O O Hf Hf Hf O O O O O O Hf O Hf O O O O O O O O O Hf Hf Hf O O O Hf O O O Hf O O Hf Hf Hf O O Hf O O Hf O O Hf O Hf O O V O Ca O Ca O O O Ca O O Ca Ca O O Ca V", "tags": "1000101111101001001100001010101011101111000010000101110001101010001001101211121122121222121222211212211122211212112222212111111212112122221111221111111111111111111", "positions_angstrom": [[10.139, 0.038, 10.121], [2.773, 7.508, 6.183], [5.548, 6.995, 6.987], [3.584, 1.217, 7.928], [3.192, 1.308, 10.593], [3.217, 6.475, 8.693], [0.046, 5.033, 10.634], [3.087, 1.716, 13.124], [4.979, 10.13, 9.853], [6.153, 7.947, 13.176], [8.287, 2.341, 9.594], [2.497, 7.604, 7.782], [3.839, 0.795, 12.078], [8.548, 8.969, 6.025], [0.393, 4.509, 6.762], [10.024, 8.849, 12.159], [6.854, 7.806, 7.499], [10.115, 5.268, 9.124], [4.308, 1.023, 9.391], [6.376, 6.364, 13.277], [9.142, 8.653, 8.595], [6.147, 5.694, 6.225], [2.276, 0.732, 5.796], [8.913, 0.657, 7.562], [1.535, 4.357, 10.795], [10.33, 0.14, 5.418], [10.312, 0.887, 12.651], [8.212, 4.478, 7.469], [9.546, 10.348, 11.676], [4.796, 1.503, 5.646], [9.498, 3.964, 11.256], [2.027, 4.667, 6.715], [2.944, 6.531, 10.289], [7.94, 10.484, 11.914], [5.425, 2.155, 9.796], [0.05, 9.358, 9.016], [5.516, 3.758, 9.667], [3.284, 9.779, 12.135], [5.502, 0.66, 12.098], [1.885, 7.764, 12.586], [6.69, 4.342, 6.926], [7.545, 0.778, 5.302], [4.416, 7.71, 6.031], [2.776, 3.269, 6.306], [6.372, 10.124, 10.946], [5.593, 3.934, 8.068], [2.401, 5.958, 5.747], [9.656, 5.201, 7.577], [9.346, 6.672, 6.966], [7.488, 2.902, 12.347], [8.824, 0.057, 6.03], [3.024, 5.122, 11.143], [0.651, 7.863, 11.536], [0.907, 8.346, 9.99], [1.202, 10.078, 6.123], [2.55, 5.073, 8.203], [4.798, 6.534, 8.347], [10.492, 6.375, 11.505], [4.196, 4.326, 10.356], [6.364, 1.635, 6.059], [6.882, 4.355, 10.314], [6.475, 1.238, 7.641], [8.005, 3.307, 10.901], [3.366, 1.736, 6.412], [7.773, 1.135, 8.624], [0.888, 9.844, 7.713], [2.995, 8.728, 13.3], [8.456, 7.984, 7.291], [6.737, 3.186, 5.814], [3.183, 5.117, 12.689], [7.345, 10.437, 9.626], [1.851, 8.677, 5.53], [4.532, 3.308, 19.551], [4.484, 2.159, 23.272], [7.642, 5.006, 18.091], [7.981, 3.377, 19.523], [0.971, 8.38, 19.501], [2.733, 1.011, 23.697], [8.12, 2.768, 14.974], [9.434, 4.892, 16.122], [2.73, 10.076, 22.169], [6.236, 10.075, 22.168], [9.792, 9.781, 19.958], [4.483, 3.412, 21.691], [7.076, 8.721, 14.304], [6.236, 8.702, 23.638], [9.734, 8.701, 23.649], [7.994, 8.664, 21.686], [4.296, 1.748, 18.036], [2.731, 6.263, 23.698], [6.066, 9.914, 20.016], [4.484, 0.687, 21.882], [9.731, 4.821, 22.174], [7.983, 5.94, 21.878], [6.234, 1.01, 23.696], [9.71, 4.604, 19.864], [8.045, 8.395, 19.508], [4.483, 7.41, 23.269], [0.96, 3.196, 19.559], [0.975, 8.664, 21.686], [7.986, 3.414, 21.689], [7.905, 10.061, 18.222], [6.301, 7.376, 19.52], [6.46, 2.102, 19.196], [0.982, 0.691, 21.88], [2.73, 4.823, 22.176], [4.482, 5.937, 21.883], [9.733, 5.88, 18.092], [6.216, 4.376, 20.166], [6.235, 3.452, 23.644], [2.782, 4.548, 19.903], [7.985, 0.69, 21.877], [8.816, 2.427, 17.597], [2.683, 9.747, 20.118], [0.982, 3.412, 21.693], [2.729, 8.703, 23.637], [6.233, 6.262, 23.696], [7.985, 2.157, 23.271], [6.233, 4.824, 22.173], [2.58, 5.795, 18.01], [4.484, 8.662, 21.686], [0.896, 7.039, 17.912], [3.283, 6.415, 16.293], [5.929, 0.435, 18.197], [2.924, 7.283, 19.365], [1.074, 1.762, 18.078], [9.685, 7.226, 19.762], [7.985, 7.41, 23.269], [8.556, 7.636, 17.516], [9.729, 3.449, 23.647], [9.834, 0.601, 18.3], [2.675, 0.619, 18.63], [0.98, 7.41, 23.27], [6.232, 10.308, 16.3], [9.73, 6.258, 23.698], [9.733, 10.072, 22.171], [9.733, 1.006, 23.698], [0.981, 5.938, 21.882], [4.612, 8.355, 19.692], [9.683, 2.01, 19.829], [4.264, 9.614, 18.085], [7.849, 9.085, 16.221], [2.733, 3.452, 23.648], [0.982, 2.157, 23.275], [4.476, 8.011, 13.698], [1.044, 9.814, 18.082], [9.354, 3.15, 16.06], [9.388, 10.271, 16.067], [4.188, 8.528, 16.064], [4.64, 4.824, 18.06], [7.195, 1.13, 13.692], [6.126, 4.698, 15.743], [0.957, 4.524, 17.99], [0.234, 2.446, 15.471], [1.369, 2.266, 11.814], [2.49, 9.341, 14.69], [2.728, 2.054, 20.003], [4.346, 5.629, 14.406], [0.692, 0.321, 14.725], [6.213, 8.636, 11.693], [5.999, 7.095, 16.788], [7.714, 4.713, 13.894], [6.126, 5.474, 17.226]]}, "structure_after_r2SCAN": {"cell_angstrom": [10.5, 10.5, 29.0], "elements": "O Si Si O O Si Si O O Si O O Si O O O O O Si O O O O O O O O O Si O O Si O O O Si Si O O O Si O O O Si O O Si O O Si Si Si O Si O O O O Si O O Si Si Si O Si Si O O O O Hf Hf O Hf Hf O O O Hf Hf O O O O O O O O O O Hf O O O Hf Hf Hf O O O O O O Hf O Hf O O O O O O O O O Hf Hf Hf O O O Hf O O O Hf O O Hf Hf Hf O O Hf O O Hf O O Hf O Hf O O V O Ca O Ca O O O Ca O O Ca Ca O O Ca V", "tags": "1000101111101001001100001010101011101111000010000101110001101010001001101211121122121222121222211212211122211212112222212111111212112122221111221111111111111111111", "positions_angstrom": [[10.144, 0.024, 10.081], [2.773, 7.508, 6.183], [5.548, 6.995, 6.987], [3.584, 1.217, 7.928], [3.241, 1.266, 10.614], [3.217, 6.475, 8.693], [-0.095, 5.052, 10.656], [3.149, 1.327, 13.245], [5.007, 10.089, 9.736], [6.278, 7.67, 12.802], [8.263, 2.378, 9.559], [2.497, 7.604, 7.782], [3.806, 0.574, 12.006], [8.548, 8.969, 6.025], [0.393, 4.509, 6.762], [10.244, 8.978, 12.247], [6.854, 7.806, 7.499], [10.115, 5.268, 9.124], [4.311, 1.003, 9.379], [6.503, 6.088, 12.811], [9.142, 8.653, 8.595], [6.147, 5.694, 6.225], [2.276, 0.732, 5.796], [8.913, 0.657, 7.562], [1.368, 4.342, 10.796], [10.33, 0.14, 5.418], [10.525, 1.033, 12.497], [8.212, 4.478, 7.469], [9.672, 10.456, 11.668], [4.796, 1.503, 5.646], [9.277, 4.09, 11.319], [2.027, 4.667, 6.715], [2.955, 6.453, 10.3], [8.064, 10.486, 11.951], [5.448, 2.12, 9.793], [0.05, 9.358, 9.016], [5.456, 3.722, 9.639], [3.258, 9.55, 11.889], [5.484, 0.429, 12.052], [1.917, 7.494, 12.455], [6.69, 4.342, 6.926], [7.545, 0.778, 5.302], [4.416, 7.71, 6.031], [2.776, 3.269, 6.306], [6.368, 10.045, 10.842], [5.593, 3.934, 8.068], [2.401, 5.958, 5.747], [9.656, 5.201, 7.577], [9.346, 6.672, 6.966], [7.25, 2.889, 12.231], [8.824, 0.057, 6.03], [2.904, 4.984, 11.036], [0.634, 7.839, 11.507], [0.882, 8.293, 9.962], [1.202, 10.078, 6.123], [2.55, 5.073, 8.203], [4.798, 6.534, 8.347], [10.321, 6.418, 11.503], [4.068, 4.202, 10.247], [6.364, 1.635, 6.059], [6.79, 4.398, 10.254], [6.475, 1.238, 7.641], [7.871, 3.32, 10.843], [3.366, 1.736, 6.412], [7.773, 1.135, 8.624], [0.888, 9.844, 7.713], [3.109, 8.438, 13.023], [8.456, 7.984, 7.291], [6.737, 3.186, 5.814], [3.07, 4.675, 12.585], [7.392, 10.444, 9.631], [1.851, 8.677, 5.53], [4.772, 3.031, 18.946], [4.72, 1.895, 22.649], [7.936, 4.737, 17.516], [8.254, 3.136, 18.924], [1.218, 8.137, 18.888], [2.969, 0.747, 23.073], [8.717, 2.616, 14.369], [9.693, 4.808, 15.501], [2.967, 9.813, 21.545], [6.472, 9.811, 21.544], [10.05, 9.528, 19.34], [4.72, 3.148, 21.067], [7.178, 8.334, 13.995], [6.472, 8.438, 23.014], [9.97, 8.437, 23.025], [8.231, 8.4, 21.062], [4.55, 1.51, 17.435], [2.967, 5.999, 23.074], [6.338, 9.669, 19.4], [4.72, 0.424, 21.258], [9.967, 4.558, 21.55], [8.219, 5.676, 21.254], [6.471, 0.746, 23.072], [9.964, 4.364, 19.283], [8.266, 8.17, 18.905], [4.719, 7.146, 22.646], [1.185, 2.929, 18.946], [1.211, 8.4, 21.062], [8.222, 3.15, 21.065], [8.158, 9.833, 17.628], [6.536, 7.138, 18.87], [6.736, 1.873, 18.561], [1.219, 0.427, 21.256], [2.966, 4.559, 21.552], [4.718, 5.673, 21.259], [9.953, 5.669, 17.507], [6.445, 4.129, 19.532], [6.471, 3.188, 23.02], [2.995, 4.282, 19.286], [8.222, 0.427, 21.253], [9.222, 2.275, 16.968], [2.952, 9.484, 19.484], [1.218, 3.149, 21.07], [2.965, 8.439, 23.013], [6.469, 5.998, 23.072], [8.222, 1.894, 22.647], [6.469, 4.56, 21.549], [2.778, 5.499, 17.423], [4.72, 8.398, 21.062], [1.132, 6.784, 17.332], [3.463, 6.052, 15.706], [6.202, 0.238, 17.57], [3.208, 7.04, 18.692], [1.34, 1.505, 17.446], [9.897, 6.993, 19.151], [8.221, 7.146, 22.645], [8.774, 7.444, 16.886], [9.965, 3.186, 23.023], [10.112, 0.356, 17.691], [2.941, 0.369, 18.004], [1.216, 7.147, 22.646], [6.694, 10.392, 15.655], [9.966, 5.994, 23.074], [9.97, 9.808, 21.547], [9.969, 0.743, 23.074], [1.217, 5.674, 21.258], [4.865, 8.13, 19.076], [9.93, 1.76, 19.234], [4.586, 9.383, 17.443], [8.216, 8.985, 15.65], [2.969, 3.188, 23.025], [1.218, 1.893, 22.652], [4.598, 7.695, 13.268], [1.314, 9.556, 17.478], [9.851, 3.055, 15.491], [9.773, 10.152, 15.592], [4.392, 8.096, 15.604], [4.828, 4.474, 17.443], [7.106, 1.161, 13.601], [6.41, 4.22, 15.236], [1.132, 4.251, 17.364], [0.819, 2.52, 14.834], [1.553, 2.723, 12.578], [2.736, 9.044, 14.454], [2.96, 1.782, 19.387], [4.648, 5.238, 13.958], [1.128, 0.188, 14.326], [6.375, 8.493, 11.405], [6.152, 6.624, 16.206], [8.079, 4.684, 13.56], [6.365, 5.062, 16.692]]}, "run_times": ["melt and quench of 2 cells with the learned potential PET-MAD, 64 runs (163 atoms): 2,409 to 5,309 s each on 4 vCPUs (AMD EPYC, Intel Xeon).", "r²SCAN relaxation, 127 runs (163 atoms): 123 to 1,104 s each on 16 vCPUs (AMD EPYC, Intel Xeon).", "HSE06 single point, 4 runs (163 atoms): 705 to 958 s each on 16 vCPUs (AMD EPYC, Intel Xeon)."]}